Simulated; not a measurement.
{"formula": "SrCu2Zn", "space_group": "Pmmn", "property": "electric field gradients and quadrupole couplings", "method": {"name": "r²SCAN", "program": "dft", "known_error": "In our tests on 74 crystals, 83 quadrupole couplings of various elements lay typically 10% from the measured ones, and within 25% four times in five, though small ones can be far off."}, "notes": ["The gradients are for atoms at rest. Vzz is the tensor's principal value of largest size. A coupling is the size of eQVzz/h, for the isotope's tabulated quadrupole moment Q (Stone, IAEA, INDC(NDS)-0833, 2021)."], "caution": "Some of these results are doubtful; see the notes after them.", "values": {"sites": {"Sr": {"Vzz_1e21_V_per_m2": -5.97, "asymmetry": 0.23, "isotope": "87Sr", "quadrupole_coupling_size_MHz": 44.1, "highest_NQR_line_MHz": 7.31}, "Cu": {"Vzz_1e21_V_per_m2": 5.76, "asymmetry": 0.17, "Vzz_axis": "at 81° to its shortest bond (to Zn)", "isotope": "63Cu", "quadrupole_coupling_size_MHz": 30.6, "highest_NQR_line_MHz": 15.4}, "Zn": {"Vzz_1e21_V_per_m2": 6.08, "asymmetry": 0.35, "isotope": "67Zn", "quadrupole_coupling_size_MHz": 17.9, "highest_NQR_line_MHz": 5.26}}}, "structure": {"origin_choice": 2, "cell": {"a": 4.252, "b": 6.72, "c": 5.762}, "sites": [["Sr", "2a", 0.25, 0.25, 0.1174], ["Cu", "4e", 0.25, 0.0622, 0.5978], ["Zn", "2b", 0.25, 0.75, 0.3667]], "relaxed_in": "r²SCAN", "starting_structure": "a calculated one from the Alexandria database"}, "ground_state": {"method": "r²SCAN", "program": "dft", "energy_above_hull_meV_per_atom": 23, "magnetic_order": "none"}, "notes_on_the_results": {"notes": ["By Löwdin's projections, Cu's d orbitals hold 9.80 electrons, and dxy + dx²−y² − (dxz + dyz)/2 − dz² is −0.02, with z along the axis of Vzz. These counts move charge from anions to cations, so they compare only between sites with like neighbours, and to about 0.03 electron. A positive imbalance makes Vzz more positive, but uneven p orbitals, which aren't counted, often outweigh it.", "At Sr and Zn, a coarser mesh of k-points may change the gradient by up to a quarter, or by 0.04 × 10²¹ V/m² where it is small.", "The remaining notes are on the crystal's structure and ground state.", "The crystal lies 23 meV per atom above another structure of this formula, one from OQMD in space group R-3m."]}, "run_times": {"this_property": ["r²SCAN single point with electric field gradients, 2 runs (8 atoms): 13 s (1,120 k-points) and 26 s (2,464 k-points) on 16 vCPUs (AMD EPYC).", "r²SCAN single point (8 atoms, 480 k-points): 29 s on 4 vCPUs (AMD EPYC).", "Together these used 12 vCPU-minutes."]}}